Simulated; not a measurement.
{"formula": "Fe3RhN", "space_group": "Pm-3m", "property": "magnetic ground state among collinear orders", "method": {"name": "r²SCAN", "program": "dft", "known_error": "On metals of V to Ni other than oxides and halides in our tests, it told rightly whether a magnet has a net moment or is an antiferromagnet in 82 of 96, made strong magnets' net moments 14% too large on average, and gave moments to 13 of 22 that have no magnetic order."}, "notes": ["The moments are spins alone, and a site's is that within a sphere whose radius is about 0.4 of its atom's shortest bond.", "Moments that are too large can reverse the polarisation's sign, as they do in iron.", "In our tests r²SCAN made most magnetic metals' net moments too large, a few by over half. A weak moment can be several times too large, and even a large one may not be real."], "caution": "Some of these results are doubtful; see the notes after them.", "values": {"magnetic_order": "ferromagnetic", "kind_of_order_is_decided_in_this_method": true, "net_moment_μB_per_formula_unit": 9.61, "magnetisation_T": 1.98, "site_moments_μB": {"Fe": 2.74, "Rh": 1.01, "N": 0.05}, "spin_polarisation_at_fermi_level_percent": -78, "list_of_orders": [{"order": "parallel spins", "energy_meV_per_magnetic_atom": 0}, {"order": "spins opposed in 1/4 of the Fe–Fe pairs at 2.71 Å and half of the bridged Fe–Fe pairs at 3.84 Å (0.6 μB on Rh)", "energy_meV_per_magnetic_atom": 113}, {"order": "spins opposed in 2/3 of the Fe–Fe pairs at 2.71 Å and none of the bridged Fe–Fe pairs at 3.84 Å (0.5 μB on Rh)", "energy_meV_per_magnetic_atom": 118}, {"order": "spins opposed in half of the Fe–Fe pairs at 2.71 Å and all of the bridged Fe–Fe pairs at 3.84 Å (0.1 μB on Rh)", "energy_meV_per_magnetic_atom": 198}]}, "measured": ["The measured net moment is 8.3 μB per formula unit, from the saturation magnetisation (Houben and co-authors).", "A measured moment includes the orbital part, which a calculation without spin–orbit coupling leaves out.", "Measured: net moment 1.66 μB/atom (from the saturation magnetisation).", "Measured: saturation moment per atom 1.66 μB (powder, saturation magnetisation)."], "structure": {"cell": {"a": 3.837}, "sites": [["Fe", "3c", 0, 0.5, 0.5], ["Rh", "1a", 0, 0, 0], ["N", "1b", 0.5, 0.5, 0.5]], "relaxed_in": "r²SCAN", "starting_structure": "a calculated one from the Materials Project"}, "ground_state": {"method": "r²SCAN", "program": "dft", "energy_above_hull_meV_per_atom": 42}, "notes_on_the_results": {"notes": ["By their coarse meshes of k-points, the list's energies can be several meV off.", "The polarisation is averaged over about 0.1 eV, and is negative since it favours the minority spin.", "The pairs that N bridges at over 140° are Fe–N–Fe at 3.84 Å (180°).", "This is the lowest state found from 11 collinear starts. The list's distances and energies, per Fe, are from rougher runs with fewer k-points, on the structure relaxed from parallel spins. With the two compared states relaxed and with the full k-points, the best other state of short period lies 116 meV per Fe higher. An order that turns over less often, as with two layers up and two down, lies closer to parallel spins, at +90 meV per Fe with the full k-points, but isn't counted as the best other state. The list leaves out further states, from +154 up.", "The ground state leaves out spin–orbit coupling, which is strong on Rh, and can change or remove the moments, and with them the order and any gap."]}}